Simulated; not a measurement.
{"formula": "LaAuSb2", "space_group": "P4/nmm", "property": "relaxed structure and ground state", "method": {"name": "rev-vdW-DF2", "program": "VASP 6.6.1", "in_general": "The crystal is relaxed with density functional theory in VASP, a plane-wave PAW code, using rev-vdW-DF2, a nonlocal van der Waals functional, with spin. DFT starts from a learned potential's guess (PET-MAD or PET-OMat) where that lies near the starting structure, and from the starting structure too where the guess goes far. A few collinear magnetic orders are tried wherever a moment survives, and the relaxation keeps the starting symmetry unless such an order lowers it. All this is at 0 K, for perfectly ordered crystals, without zero-point energy, spin–orbit coupling or a Hubbard U. VASP gives the energies, forces and stresses, and our own optimiser moves the atoms and the cell, with the stress corrected for the finite cutoff."}, "values": {"volume_Å3_per_atom": 26.05, "density_g_per_cm3": 9.23, "formation_energy_eV_per_atom": -0.786, "band_gap_eV": 0.0, "magnetic_order": "none"}, "structure": {"origin_choice": 2, "cell": {"a": 4.473, "c": 10.417}, "sites": [["La", "2c", 0.25, 0.25, 0.2513], ["Au", "2a", 0.75, 0.25, 0], ["Sb", "2b", 0.75, 0.25, 0.5], ["Sb", "2c", 0.25, 0.25, 0.826]], "relaxed_in": "rev-vdW-DF2", "starting_structure": "a measured one from the Crystallography Open Database", "before_relaxation": {"space_group": "P4/nmm", "origin_choice": 2, "cell": {"a": 4.436, "c": 10.432}, "sites": [["La", "2c", 0.25, 0.25, 0.2468], ["Au", "2a", 0.75, 0.25, 0], ["Sb", "2b", 0.75, 0.25, 0.5], ["Sb", "2c", 0.25, 0.25, 0.8306]]}}, "measured": ["Measured at an unlisted temperature: a = 4.436 Å and c = 10.432 Å (Journal of Alloys and Compounds 245, 5, 1996; COD 1510213). The relaxed volume is 1.5% larger. In the measured cell, the relaxed fractional coordinates put every atom within 0.05 Å of its measured place."], "notes_on_the_results": {"notes": ["Relaxed LaAuSb₂: space group P4/nmm, 8 atoms in the primitive cell, 26.05 Å³ per atom, 9.23 g/cm³", "Neighbours: La has 8 Sb (4 at 3.26 and 4 at 3.42 Å) and 4 Au at 3.44 Å [distorted cuboctahedron]. Au has 4 Sb at 2.88 Å, 4 Au at 3.16 Å and 4 La at 3.44 Å. Sb1 has 4 Sb at 3.16 Å and 4 La at 3.42 Å. Sb2 has 4 Au at 2.88 Å and 4 La at 3.26 Å.", "Formation energy: −0.786 eV per atom, from double hcp La (space group P6_3/mmc), fcc Au (space group Fm-3m) and rhombohedral Sb (space group R-3m).", "Magnetism: no moments. No lower state came from starting with parallel spins.", "Band gap (rev-vdW-DF2): none, so it is a metal. The density of states at the Fermi level, averaged over about 0.1 eV, is 0.33 per eV per atom."]}, "run_times": {"this_calculation": ["VASP, rev-vdW-DF2 single point, 4 runs (8 atoms): from 67 s (147 k-points, light settings) to 2.8 min (147 k-points, spin-polarised, light settings) on 16 vCPUs, summing to 6.8 min.", "The learned potential PET-OMat, finite-difference Hessian to precondition DFT's relaxation, 2 runs (8 atoms): 9 to 12 s each on 4 vCPUs (AMD EPYC).", "VASP, rev-vdW-DF2 relaxation, 2 runs (8 atoms, 4 steps): 4.7 min (100 k-points) and 9.6 min (256 k-points) on 16 vCPUs (AMD EPYC).", "VASP, rev-vdW-DF2 single point with band energies (8 atoms, 256 k-points, bands at 72 k-points): 6.0 min on 16 vCPUs (AMD EPYC).", "Together these used 7.3 vCPU-hours."]}}